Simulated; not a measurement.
{"what": "The passage of one O atom through monolayer 1H-WSe₂ with no defect.", "series": ["Non-metal atoms through monolayer 1H-WSe₂ with no defect (the atom changes)", "O atoms through openings in monolayer 1H-WSe₂ (the opening changes)", "O atoms through sheets with no defect (the sheet changes)"], "method": "Plane-wave PAW DFT in VASP 6.6.1, with Gaussian smearing of 0.01 eV, and a correction of the energy for the cell's dipole. Structures, and every value that names no other method, are from r²SCAN+rVV10 on Γ alone, at its own lattice constant. Structures, paths and vibrations are on quicker settings (450 eV, coarser grids and softer datasets), and the values under energies are single points at 500 eV. At each minimum and top the next lower total moment was tried too. So was the next higher, if the free guest and the empty sheet have that much, if moments were opposed, or if the gap for turning a spin was under 1.2 eV. Where a low-lying state had two or more unpaired electrons on separate atoms, one start with those opposed was tried as well. The values of HSE06+D3(BJ), rev-vdW-DF2, RPBE+D3(0) are single points at those structures, from r²SCAN+rVV10's lowest spin state and any of another total within 0.4 eV, and not their own minima or saddles. D3 is added by the library dftd3, with no three-body term. Each value under energies includes the change that r²SCAN+rVV10 gave on a shifted 2×2 k-mesh. The periodic cell is neutral, with one guest, and the sheet free-standing, with no substrate or field. Spin is collinear, with no spin–orbit coupling. Energies are static, with no zero-point or thermal terms, except where they say so.", "search": "The learned potential PET-MAD-S 1.6 proposed the structures: it dropped the atom on up to ten spots of each face (or of one, where they're alike) and put it at 16 random places in the sheet, all within 2.5 Å of the cell's middle, and relaxed 3 ways through, of which 2 had their minima relaxed in DFT. The minima and tops given here were then relaxed in r²SCAN+rVV10, with every atom free and the cell fixed, by our own optimiser. A hop's images were roughly relaxed across it, each with a spring to its proposed place, and its saddle was then converged with no spring. A saddle's order was tested only in the guest's own vibrations. The atom was also dropped on any of the usual sites that those lacked in r²SCAN+rVV10 itself, and straight over the potential's best landing if that lay within the sheet and no other drop had reached it. The path is the lowest over all those hops, which may be joined through copies by symmetry. Hops that looked far lower than the highest weren't climbed. No path was tried on which the atom stays behind in place of one of the sheet's, or carries one away, so a lower route may exist.", "lab_check": "This kind missed its only measured barrier: r²SCAN+rVV10 gives 4.2 eV for H through flat graphene, four times the 1.0 eV that one lab infers for it (Sun et al., arXiv:1912.09220), perhaps of another process. H's binding to graphene is within 3% of a value inferred from its lifetime on graphite, and Si's bond in graphene's vacancy within 4% of its imaged length. Six of seven observed sites or moments are right. The exception is H on h-BN, which is seen on B in a thin film, and here rests unbonded. Nothing is checked for the chalcogenides, or for a barrier at a defect.", "known_errors": "The search can miss a lower path or minimum. Two random cases that were searched again, harder and from another seed, gave the same within 1 meV, which is too few to say how often. The cell's size is still untested for atoms. The other functionals are at the main one's lattice constant, so part of their spread is strain. In graphene and h-BN, RPBE gains about 0.8 eV for each Å by which the sheet's bonds lengthen in all, which can be most of a low barrier, and rev-vdW-DF2 a third of that. ", "definitions": "A minimum counts if the guest has pulled none of the sheet's atoms from its place, or else only where no other was found. A landing is the lowest such one that an atom dropped from that side relaxed into, which can lie within the sheet, or any lower one on the paths at over 2.2 Å from the middle on that side, if the way from there has the same top. A barrier is the path's top over that landing, so it leaves out the energy to get away again afterwards. The binding energy is the free atom's and the empty sheet's, less that of the deepest minimum that counts, which needn't lie on the path. A height is over the sheet's middle plane, as that lies about the atom.", "doubts": ["Some of these results are doubtful; see the notes after them."], "empty_sheet": {"cell": "W27Se54", "lattice_constant_A": 3.304, "faces_are_alike": true, "widest_straight_channel_radius_to_the_nuclei_A": 1.91, "cell_moment_muB": 0, "gap_between_the_cells_levels_at_Γ_eV": {"r²SCAN+rVV10": 1.68, "HSE06+D3(BJ)": 2.03}}, "free_atom_moment_muB": {"r²SCAN+rVV10": 2.0, "HSE06+D3(BJ)": 2.0, "rev-vdW-DF2": 2.0, "RPBE+D3(0)": 2.0}, "outcome": "A trap lies on the path, out of which the atom has to climb about 2.4 eV in r²SCAN+rVV10, more than the barrier from above. The highest hop stays outside the sheet, on one face, so the crossing itself is easier than the barrier.", "energies": {"barrier_from_above_eV": {"r²SCAN+rVV10": 1.62, "HSE06+D3(BJ)": 1.76, "rev-vdW-DF2": 1.46, "RPBE+D3(0)": 1.56}, "binding_energy_eV": {"r²SCAN+rVV10": 3.08, "HSE06+D3(BJ)": 2.68, "rev-vdW-DF2": 3.51, "RPBE+D3(0)": 2.65}, "top_over_the_free_atom_eV": {"r²SCAN+rVV10": -0.75, "HSE06+D3(BJ)": -0.41, "rev-vdW-DF2": -1.26, "RPBE+D3(0)": -0.92}, "top_over_the_deepest_minimum_eV": {"r²SCAN+rVV10": 2.33, "HSE06+D3(BJ)": 2.27, "rev-vdW-DF2": 2.25, "RPBE+D3(0)": 1.73}, "deepest_minimum_over_half_a_molecule_of_O₂_eV": {"r²SCAN+rVV10": -0.28, "HSE06+D3(BJ)": 0.0, "rev-vdW-DF2": -0.45, "RPBE+D3(0)": 0.24}, "top_over_half_a_molecule_of_O₂_eV": {"r²SCAN+rVV10": 2.05, "HSE06+D3(BJ)": 2.27, "rev-vdW-DF2": 1.8, "RPBE+D3(0)": 1.96}}, "agreement": {"barrier_from_above": "The 4 functionals span 0.30 eV (19% of r²SCAN+rVV10's value), and agree on the sign.", "binding_energy": "The 4 functionals span 0.86 eV (28% of r²SCAN+rVV10's value), and agree on the sign.", "top_over_the_free_atom": "The 4 functionals span 0.85 eV (113% of r²SCAN+rVV10's value), and agree on the sign."}, "the_guest's_vibrations_per_cm": {"about": "Harmonic, and negative where imaginary. The sheet is held still, so the top's lowest, which is taken as the one along the path, can be real. Those under about 100, or 200 for H, are within the noise.", "at_the_landing_from_above": [146, 153, 789], "at_the_top": [-199, 100, 678]}, "what_zero_point_energy_would_add_to_the_barrier_eV": -0.02, "landing_from_above": {"height_A": 3.18, "nearest_neighbours_A": {"Se": [1.66]}, "moment_in_the_guest's_paw_sphere_muB": 0.0, "guest_bader_charge_e": -0.93, "largest_move_of_a_sheet_atom_A": 0.16, "cell_moment_muB": 0, "gap_between_the_cells_levels_at_Γ_eV": {"r²SCAN+rVV10": 1.64, "HSE06+D3(BJ)": 2.0}}, "deepest_minimum": {"height_A": 0.0, "nearest_neighbours_A": {"W": [1.99, 1.99, 2.0]}, "moment_in_the_guest's_paw_sphere_muB": 0.0, "guest_bader_charge_e": -1.17, "largest_move_of_a_sheet_atom_A": 0.13, "cell_moment_muB": 0, "gap_between_the_cells_levels_at_Γ_eV": {"r²SCAN+rVV10": 1.73, "HSE06+D3(BJ)": 2.1}}, "top_of_the_path": {"height_A": 2.82, "nearest_neighbours_A": {"Se": [1.71]}, "moment_in_the_guest's_paw_sphere_muB": 0.0, "guest_bader_charge_e": -0.96, "largest_move_of_a_sheet_atom_A": 0.49, "cell_moment_muB": 0, "gap_between_the_cells_levels_at_Γ_eV": {"r²SCAN+rVV10": 0.94, "HSE06+D3(BJ)": 1.52}, "energy_of_deforming_the_sheet_alone_eV": 0.9}, "path": {"about": "From above to below, in r²SCAN+rVV10 on the quicker settings and the coarser mesh. Energies count from the landing from above, and the images' include the smearing's entropy. Images are only roughly relaxed, on springs, and can lie a few per cent over a saddle. Of two humps in a hop that mirror each other only one was climbed.", "steps": [{"minimum_eV": 0.0, "height_A": 3.18, "nearest_neighbours_A": {"Se": [1.66]}}, {"hop": "climbed", "top_eV": 1.64, "images_height_A": [3.18, 3.14, 3.02, 2.82, 2.35, 1.98], "images_eV": [0.0, 0.11, 0.55, 1.64, 0.96, 0.59], "images_cell_moment_muB": [0.0, 0.0, 0.0, 0.0, 0.0, 0.0]}, {"minimum_eV": 0.59, "height_A": 1.98, "nearest_neighbours_A": {"Se": [1.74], "W": [2.08]}}, {"hop": "climbed", "top_eV": 1.5, "images_height_A": [1.98, 1.71, 1.58, 1.09, 0.8, 0.45, -0.0], "images_eV": [0.59, 0.95, 1.36, 1.28, 1.5, -0.11, -0.81], "images_cell_moment_muB": [0.0, 0.0, 0.0, 0.0, 0.0, 0.0, 0.0], "its_dips_relaxed": [{"minimum_eV": 0.74, "height_A": 1.33, "nearest_neighbours_A": {"Se": [1.83], "W": [2.1, 2.1]}}]}, {"minimum_eV": -0.81, "height_A": -0.0, "nearest_neighbours_A": {"W": [1.99, 1.99, 2.0]}}, {"hop": "a copy of another by symmetry", "top_eV": 1.5, "images_height_A": [0.0, -0.45, -0.8, -1.09, -1.58, -1.71, -1.98], "images_eV": [-0.81, -0.11, 1.5, 1.28, 1.36, 0.95, 0.59], "images_cell_moment_muB": [0.0, 0.0, 0.0, 0.0, 0.0, 0.0, 0.0], "its_dips_relaxed": [{"minimum_eV": 0.74, "height_A": -1.33, "nearest_neighbours_A": {"Se": [1.83], "W": [2.1, 2.1]}}]}, {"minimum_eV": 0.59, "height_A": -1.98, "nearest_neighbours_A": {"Se": [1.74], "W": [2.08]}}, {"hop": "a copy of another by symmetry", "top_eV": 1.64, "images_height_A": [-1.98, -2.35, -2.82, -3.02, -3.14, -3.18], "images_eV": [0.59, 0.96, 1.64, 0.55, 0.11, 0.0], "images_cell_moment_muB": [0.0, 0.0, 0.0, 0.0, 0.0, 0.0]}, {"minimum_eV": 0.0, "height_A": -3.18, "nearest_neighbours_A": {"Se": [1.66]}}], "higher_paths_tops_eV": [2.96]}, "structures": {"about": "Cartesian positions in Å, from r²SCAN+rVV10, of the guest and then of 24 of the sheet's atoms about its way.", "cell": [[14.869, 8.585, 0.0], [-14.869, 8.585, 0.0], [0.0, 0.0, 17.0]], "empty": ["W 3.30 1.91 0.00", "Se 4.96 0.95 1.66", "Se 4.96 0.95 -1.66", "W 0.00 1.91 0.00", "Se 1.65 0.95 1.66", "Se 1.65 0.95 -1.66", "W -1.65 4.77 0.00", "Se 0.00 3.82 1.66", "Se 0.00 3.82 -1.66", "W 1.65 4.77 0.00", "Se 3.30 3.82 1.66", "Se 3.30 3.82 -1.66", "W 0.00 -3.82 0.00", "W -1.65 -0.95 0.00", "Se 0.00 -1.91 1.66", "Se 0.00 -1.91 -1.66", "W 1.65 -0.95 0.00", "Se 3.30 -1.91 1.66", "Se 3.30 -1.91 -1.66", "Se -3.30 -1.91 1.66", "Se -3.30 -1.91 -1.66", "W -3.30 1.91 0.00", "Se -1.65 0.95 1.66", "Se -1.65 0.95 -1.66"], "landing_from_above": ["O 1.65 0.95 3.16", "W 3.36 1.94 -0.02", "Se 4.96 0.95 1.67", "Se 4.98 0.95 -1.69", "W -0.06 1.94 -0.02", "Se 1.65 0.95 1.50", "Se 1.65 0.95 -1.63", "W -1.64 4.78 0.00", "Se 0.00 3.82 1.67", "Se -0.01 3.84 -1.69", "W 1.65 4.76 -0.01", "Se 3.30 3.82 1.67", "Se 3.31 3.84 -1.69", "W -0.01 -3.81 0.00", "W -1.65 -0.95 -0.01", "Se 0.00 -1.91 1.67", "Se -0.02 -1.93 -1.69", "W 1.65 -1.02 -0.02", "Se 3.31 -1.91 1.67", "Se 3.32 -1.93 -1.69", "Se -3.30 -1.90 1.66", "Se -3.31 -1.91 -1.65", "W -3.31 1.90 0.00", "Se -1.66 0.95 1.67", "Se -1.68 0.95 -1.69"], "deepest_minimum": ["O 0.00 0.00 0.00", "W 3.37 1.95 0.00", "Se 4.99 0.95 1.66", "Se 4.99 0.95 -1.66", "W 0.00 1.99 0.00", "Se 1.77 1.02 1.70", "Se 1.77 1.02 -1.70", "W -1.64 4.77 0.00", "Se 0.00 3.84 1.70", "Se 0.00 3.84 -1.70", "W 1.64 4.77 0.00", "Se 3.32 3.84 1.66", "Se 3.32 3.84 -1.66", "W 0.00 -3.89 0.00", "W -1.73 -1.00 0.00", "Se 0.00 -2.04 1.70", "Se 0.00 -2.04 -1.70", "W 1.73 -1.00 0.00", "Se 3.32 -1.92 1.70", "Se 3.32 -1.92 -1.70", "Se -3.32 -1.92 1.70", "Se -3.32 -1.92 -1.70", "W -3.37 1.95 0.00", "Se -1.76 1.02 1.70", "Se -1.76 1.02 -1.70"], "top_of_the_path": ["O 0.72 1.50 2.85", "W 3.30 1.95 0.06", "Se 5.02 0.97 1.67", "Se 4.93 0.97 -1.63", "W 0.01 1.90 0.07", "Se 1.99 0.76 1.96", "Se 1.65 0.95 -1.56", "W -1.67 4.79 -0.01", "Se -0.03 3.84 1.67", "Se -0.01 3.77 -1.63", "W 1.65 4.75 0.02", "Se 3.30 3.85 1.71", "Se 3.29 3.80 -1.65", "W -0.01 -3.81 0.01", "W -1.64 -0.94 0.02", "Se -0.03 -1.92 1.71", "Se 0.00 -1.89 -1.65", "W 1.61 -0.97 0.06", "Se 3.32 -1.97 1.67", "Se 3.28 -1.89 -1.63", "Se -3.32 -1.90 1.66", "Se -3.29 -1.89 -1.66", "W -3.32 1.91 -0.01", "Se -1.69 0.97 1.67", "Se -1.62 0.98 -1.63"]}, "notes_on_the_results": {"doubts": ["1 of the proposed minima didn't relax in DFT, and could be lower."]}, "run_times": ["r²SCAN+rVV10 relaxations of the perfect sheet's unit in VASP, at eight lattice constants (3 atoms): 619 s on 32 vCPUs (AMD EPYC).", "r²SCAN+rVV10 relaxation in VASP, with any trials of other spin states, 16 runs (81 to 82 atoms): 376 to 22,561 s each on 32 vCPUs (AMD EPYC, Intel Xeon).", "a search for resting places and paths, by the learned potential PET-MAD-S 1.6 (82 atoms): 1,803 s on 8 vCPUs (AMD EPYC).", "r²SCAN+rVV10 relaxation of one image across its path, in VASP, 36 runs (82 atoms): 1,187 to 12,305 s each on 16 vCPUs (AMD EPYC, Intel Xeon).", "r²SCAN+rVV10 search for a saddle in VASP, with the guest's vibrations and any trials of other spin states there, 9 runs (82 atoms): 1,587 to 5,107 s each on 32 vCPUs (AMD EPYC, Intel Xeon).", "r²SCAN+rVV10 search for the lowest crossing of two spin states, in VASP (82 atoms): 15,967 s on 32 vCPUs (AMD EPYC).", "single points in VASP, with any trials of other spin states, by r²SCAN+rVV10, rev-vdW-DF2, RPBE+D3(0), 5 runs (1 to 82 atoms): 712 to 10,039 s each on 16 vCPUs (AMD EPYC, Intel Xeon).", "single points in VASP, with any trials of other spin states, by r²SCAN+rVV10, HSE06+D3(BJ), 4 runs (81 to 82 atoms): 2,302 to 4,410 s each on 32 vCPUs (AMD EPYC, Intel Xeon).", "single points in VASP, with any trials of other spin states, by r²SCAN+rVV10 (81 atoms): 951 s on 16 vCPUs (AMD EPYC).", "the guest's vibrations by finite differences, in r²SCAN+rVV10, in VASP (82 atoms): 2,101 s on 16 vCPUs (Intel Xeon).", "single points of the free guest in VASP, with no result as it ran out of memory: 598 s on 8 vCPUs (AMD EPYC).", "single points in VASP, with any trials of other spin states, by r²SCAN+rVV10, HSE06+D3(BJ), 2 runs (1 to 2 atoms): 628 to 750 s each on 8 vCPUs (AMD EPYC).", "single points in VASP, with any trials of other spin states, by r²SCAN+rVV10 (1 atoms): 135 s on 8 vCPUs (AMD EPYC).", "r²SCAN+rVV10 relaxation in VASP, with any trials of other spin states (2 atoms): 500 s on 8 vCPUs (AMD EPYC).", "single points in VASP, with any trials of other spin states, by r²SCAN+rVV10, rev-vdW-DF2, RPBE+D3(0) (2 atoms): 1,079 s on 8 vCPUs (AMD EPYC)."]}